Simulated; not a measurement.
{"series": "A film of wurtzite Al₀.₆₇Sc₀.₃₃N (0001), 8 cation planes thick, at the polar bulk's lattice, between two like electrodes, with Sc in place of all the outermost cations at the top face", "what_changes": "both electrodes", "about": "These values are gathered from the members' own records, and the series may have further members that aren't given here. A pair of members is compared in the methods that have both. The methods disagree on it if two put it in opposite orders, each by more than any stated margin, and it's otherwise too close to tell if one is within that margin. Signs are counted likewise. A percentage is null where the mean size is within the margin. Agreement between methods doesn't show that they're right.", "quantities": [{"quantity": "the electron barrier at the top electrode, with the polarisation pointing towards it, with HSE06's band edges, in eV", "methods_and_checks": ["Each is a shorted, periodic stack at 0 K, relaxed in r²SCAN+rVV10 in VASP from one domain, with interfaces that the learned potential PET-MAD proposed. The other methods are single points on that structure. The electrodes are strained onto the film, by amounts and in cells that can differ between members. An alloy is one ordered arrangement. A stack with an electrode of pure Fe, Co or Ni has collinear spin, and any other has no spin, even if it's magnetic. A barrier is the distance from the Fermi level to the film's band edge, extrapolated to its outermost cations along the straight line of the electrostatic potential at its middle's atoms, whose slope is the field. In a polar (001) fluorite that line is fitted with a tail from each face, which falls to 31% a plane, so its field is the one that the middle would have without the faces' distortions. The values with HSE06's edges are r²SCAN+rVV10's, moved by HSE06's shift of the edge in the film's bulk, so for one bulk their changes are r²SCAN+rVV10's own. These ideal interfaces miss our marks against measured ones, which are rough, oxidised and full of defects. Our 52 barriers with HSE06's edges are a mean of 0.6 eV (28%) off, counting three that we couldn't calculate as wholly wrong, and their changes between electrodes 0.47 eV (94%), with 71% of signs right. In GaN the Fermi level always came out too near the valence band, by up to 1.2 eV. In our own tests, HSE06 in the whole stack differed from its edges alone by a mean of 0.15 eV, and by up to 0.7 (25%). An electrode twice as thick moved two stacks' barriers by up to 0.07 eV (3%), and Quantum ESPRESSO matched VASP's PBEsol barriers to a mean of 0.01 eV (under 1%). Faces of nearly the same energy can have very different barriers, and the search can miss a lower one. Between HfO₂, Hf₀.₅Zr₀.₅O₂ and ZrO₂ on one electrode, beyond the usual shift between those films, 30% of the barriers differed by over 0.25 eV (14% of their mean), and the worst by 2.5 eV, which can reverse the change on switching. So such a difference may come from the face that was found, and not from the film or electrode."], "members": [{"member": "Mo(110)", "note": "Its cell has 83 Å², with an electrode strained by up to 4%. The film is reconstructed at the face that the polarisation points away from, which can move a barrier by several tenths of an eV. ", "HSE06's edges on r²SCAN+rVV10's line-up": 2.62}, {"member": "Pt(111)", "note": "Its cell has 28 Å², with an electrode strained by up to 2%. It has doubts on a band edge that may pin a lower method.", "HSE06's edges on r²SCAN+rVV10's line-up": 3.41}, {"member": "Ti-ended TiN(111)", "note": "Its cell has 28 Å², with an electrode strained by up to 6%. The film is reconstructed at both faces, which can move a barrier by several tenths of an eV. ", "HSE06's edges on r²SCAN+rVV10's line-up": 1.8}]}, {"quantity": "the electron barrier at the top electrode, with the polarisation pointing towards it, in eV", "methods_and_checks": ["Each is a shorted, periodic stack at 0 K, relaxed in r²SCAN+rVV10 in VASP from one domain, with interfaces that the learned potential PET-MAD proposed. The other methods are single points on that structure. The electrodes are strained onto the film, by amounts and in cells that can differ between members. An alloy is one ordered arrangement. A stack with an electrode of pure Fe, Co or Ni has collinear spin, and any other has no spin, even if it's magnetic. A barrier is the distance from the Fermi level to the film's band edge, extrapolated to its outermost cations along the straight line of the electrostatic potential at its middle's atoms, whose slope is the field. In a polar (001) fluorite that line is fitted with a tail from each face, which falls to 31% a plane, so its field is the one that the middle would have without the faces' distortions. These ideal interfaces miss our marks against measured ones, which are rough, oxidised and full of defects. Our 52 barriers with HSE06's edges are a mean of 0.6 eV (28%) off, counting three that we couldn't calculate as wholly wrong, and their changes between electrodes 0.47 eV (94%), with 71% of signs right. In GaN the Fermi level always came out too near the valence band, by up to 1.2 eV. In our own tests, HSE06 in the whole stack differed from its edges alone by a mean of 0.15 eV, and by up to 0.7 (25%). An electrode twice as thick moved two stacks' barriers by up to 0.07 eV (3%), and Quantum ESPRESSO matched VASP's PBEsol barriers to a mean of 0.01 eV (under 1%). Faces of nearly the same energy can have very different barriers, and the search can miss a lower one. Between HfO₂, Hf₀.₅Zr₀.₅O₂ and ZrO₂ on one electrode, beyond the usual shift between those films, 30% of the barriers differed by over 0.25 eV (14% of their mean), and the worst by 2.5 eV, which can reverse the change on switching. So such a difference may come from the face that was found, and not from the film or electrode."], "members": [{"member": "Mo(110)", "note": "Its cell has 83 Å², with an electrode strained by up to 4%. The film is reconstructed at the face that the polarisation points away from, which can move a barrier by several tenths of an eV. ", "r²SCAN+rVV10": 2.29, "PBEsol": 1.93, "LDA": 1.86, "RPBE": 2.05, "TASK": 2.69}, {"member": "Pt(111)", "note": "Its cell has 28 Å², with an electrode strained by up to 2%. It has doubts on a band edge that may pin a lower method.", "r²SCAN+rVV10": 3.07, "PBEsol": 2.65, "LDA": 2.59, "RPBE": 2.76, "TASK": 3.64}, {"member": "Ti-ended TiN(111)", "note": "Its cell has 28 Å², with an electrode strained by up to 6%. The film is reconstructed at both faces, which can move a barrier by several tenths of an eV. ", "r²SCAN+rVV10": 1.47, "PBEsol": 1.17, "LDA": 1.11, "RPBE": 1.3, "TASK": 1.81}], "agreement": {"margin": 0.05, "all methods": {"on_each_member's_sign": {"agree": 3, "disagree": 0}, "on_each_pair's_order": {"agree": 3, "disagree": 0}}, "PBEsol against r²SCAN+rVV10": {"on_each_member's_sign": {"agree": 3, "disagree": 0}, "on_each_pair's_order": {"agree": 3, "disagree": 0}, "mean_absolute_difference_as_percent_of_the_mean_size": 15.8, "mean_absolute_difference_in_changes_between_members_as_percent_of_their_mean_size": 7.5}, "LDA against r²SCAN+rVV10": {"on_each_member's_sign": {"agree": 3, "disagree": 0}, "on_each_pair's_order": {"agree": 3, "disagree": 0}, "mean_difference": -0.423, "mean_absolute_difference_as_percent_of_the_mean_size": 18.6, "mean_absolute_difference_in_changes_between_members_as_percent_of_their_mean_size": 7.5}, "RPBE against r²SCAN+rVV10": {"on_each_member's_sign": {"agree": 3, "disagree": 0}, "on_each_pair's_order": {"agree": 3, "disagree": 0}, "mean_difference": -0.24, "mean_absolute_difference_as_percent_of_the_mean_size": 10.5, "mean_absolute_difference_in_changes_between_members_as_percent_of_their_mean_size": 8.8}, "TASK against r²SCAN+rVV10": {"on_each_member's_sign": {"agree": 3, "disagree": 0}, "on_each_pair's_order": {"agree": 3, "disagree": 0}, "mean_difference": 0.437, "mean_absolute_difference_as_percent_of_the_mean_size": 19.2, "mean_absolute_difference_in_changes_between_members_as_percent_of_their_mean_size": 14.4}}}, {"quantity": "the electron barrier at the top electrode, with the polarisation pointing away from it, with HSE06's band edges, in eV", "methods_and_checks": ["Each is a shorted, periodic stack at 0 K, relaxed in r²SCAN+rVV10 in VASP from one domain, with interfaces that the learned potential PET-MAD proposed. The other methods are single points on that structure. The electrodes are strained onto the film, by amounts and in cells that can differ between members. An alloy is one ordered arrangement. A stack with an electrode of pure Fe, Co or Ni has collinear spin, and any other has no spin, even if it's magnetic. A barrier is the distance from the Fermi level to the film's band edge, extrapolated to its outermost cations along the straight line of the electrostatic potential at its middle's atoms, whose slope is the field. In a polar (001) fluorite that line is fitted with a tail from each face, which falls to 31% a plane, so its field is the one that the middle would have without the faces' distortions. The values with HSE06's edges are r²SCAN+rVV10's, moved by HSE06's shift of the edge in the film's bulk, so for one bulk their changes are r²SCAN+rVV10's own. These ideal interfaces miss our marks against measured ones, which are rough, oxidised and full of defects. Our 52 barriers with HSE06's edges are a mean of 0.6 eV (28%) off, counting three that we couldn't calculate as wholly wrong, and their changes between electrodes 0.47 eV (94%), with 71% of signs right. In GaN the Fermi level always came out too near the valence band, by up to 1.2 eV. In our own tests, HSE06 in the whole stack differed from its edges alone by a mean of 0.15 eV, and by up to 0.7 (25%). An electrode twice as thick moved two stacks' barriers by up to 0.07 eV (3%), and Quantum ESPRESSO matched VASP's PBEsol barriers to a mean of 0.01 eV (under 1%). Faces of nearly the same energy can have very different barriers, and the search can miss a lower one. Between HfO₂, Hf₀.₅Zr₀.₅O₂ and ZrO₂ on one electrode, beyond the usual shift between those films, 30% of the barriers differed by over 0.25 eV (14% of their mean), and the worst by 2.5 eV, which can reverse the change on switching. So such a difference may come from the face that was found, and not from the film or electrode."], "members": [{"member": "Mo(110)", "note": "Its cell has 83 Å², with an electrode strained by up to 4%. The film is reconstructed at the face that the polarisation points away from, which can move a barrier by several tenths of an eV. ", "HSE06's edges on r²SCAN+rVV10's line-up": -0.13}, {"member": "Pt(111)", "note": "Its cell has 28 Å², with an electrode strained by up to 2%. It has doubts on a band edge that may pin a lower method.", "HSE06's edges on r²SCAN+rVV10's line-up": 2.63}, {"member": "Ti-ended TiN(111)", "note": "Its cell has 28 Å², with an electrode strained by up to 6%. The film is reconstructed at both faces, which can move a barrier by several tenths of an eV. "}]}, {"quantity": "the electron barrier at the top electrode, with the polarisation pointing away from it, in eV", "methods_and_checks": ["Each is a shorted, periodic stack at 0 K, relaxed in r²SCAN+rVV10 in VASP from one domain, with interfaces that the learned potential PET-MAD proposed. The other methods are single points on that structure. The electrodes are strained onto the film, by amounts and in cells that can differ between members. An alloy is one ordered arrangement. A stack with an electrode of pure Fe, Co or Ni has collinear spin, and any other has no spin, even if it's magnetic. A barrier is the distance from the Fermi level to the film's band edge, extrapolated to its outermost cations along the straight line of the electrostatic potential at its middle's atoms, whose slope is the field. In a polar (001) fluorite that line is fitted with a tail from each face, which falls to 31% a plane, so its field is the one that the middle would have without the faces' distortions. These ideal interfaces miss our marks against measured ones, which are rough, oxidised and full of defects. Our 52 barriers with HSE06's edges are a mean of 0.6 eV (28%) off, counting three that we couldn't calculate as wholly wrong, and their changes between electrodes 0.47 eV (94%), with 71% of signs right. In GaN the Fermi level always came out too near the valence band, by up to 1.2 eV. In our own tests, HSE06 in the whole stack differed from its edges alone by a mean of 0.15 eV, and by up to 0.7 (25%). An electrode twice as thick moved two stacks' barriers by up to 0.07 eV (3%), and Quantum ESPRESSO matched VASP's PBEsol barriers to a mean of 0.01 eV (under 1%). Faces of nearly the same energy can have very different barriers, and the search can miss a lower one. Between HfO₂, Hf₀.₅Zr₀.₅O₂ and ZrO₂ on one electrode, beyond the usual shift between those films, 30% of the barriers differed by over 0.25 eV (14% of their mean), and the worst by 2.5 eV, which can reverse the change on switching. So such a difference may come from the face that was found, and not from the film or electrode."], "members": [{"member": "Mo(110)", "note": "Its cell has 83 Å², with an electrode strained by up to 4%. The film is reconstructed at the face that the polarisation points away from, which can move a barrier by several tenths of an eV. ", "r²SCAN+rVV10": -0.47, "LDA": -0.46, "RPBE": -0.41, "TASK": -0.4}, {"member": "Pt(111)", "note": "Its cell has 28 Å², with an electrode strained by up to 2%. It has doubts on a band edge that may pin a lower method.", "r²SCAN+rVV10": 2.29, "PBEsol": 1.94, "LDA": 1.91, "RPBE": 2.05, "TASK": 2.77}, {"member": "Ti-ended TiN(111)", "note": "Its cell has 28 Å², with an electrode strained by up to 6%. The film is reconstructed at both faces, which can move a barrier by several tenths of an eV. ", "PBEsol": -0.59, "LDA": -0.59, "RPBE": -0.55, "TASK": -0.62}]}, {"quantity": "the upward polarisation in the film's middle, as a share of the bulk's at the same strain, after relaxing from the upward state", "methods_and_checks": ["Each is a shorted, periodic stack at 0 K, relaxed in r²SCAN+rVV10 in VASP from one domain, with interfaces that the learned potential PET-MAD proposed. The other methods are single points on that structure. The electrodes are strained onto the film, by amounts and in cells that can differ between members. An alloy is one ordered arrangement. A stack with an electrode of pure Fe, Co or Ni has collinear spin, and any other has no spin, even if it's magnetic. The barriers' changes on switching also miss our mark. Eight are a mean of 0.7 eV (130%) from measured ones, which is worse than guessing no change. SrRuO₃'s screening length on BaTiO₃ is 2.1 and 3.4 times two measured ones. An electrode twice as thick moved two stacks' changes by 0.05 eV (14 and 10%). Faces of nearly the same energy can have very different barriers, and the search can miss a lower one. Between HfO₂, Hf₀.₅Zr₀.₅O₂ and ZrO₂ on one electrode, beyond the usual shift between those films, 30% of the barriers differed by over 0.25 eV (14% of their mean), and the worst by 2.5 eV, which can reverse the change on switching. So such a difference may come from the face that was found, and not from the film or electrode."], "members": [{"member": "Mo(110)", "note": "Its cell has 83 Å², with an electrode strained by up to 4%. The film is reconstructed at the face that the polarisation points away from, which can move a barrier by several tenths of an eV. ", "r²SCAN+rVV10": 1.06}, {"member": "Pt(111)", "note": "Its cell has 28 Å², with an electrode strained by up to 2%. It has doubts on a band edge that may pin a lower method.", "r²SCAN+rVV10": 1.05}, {"member": "Ti-ended TiN(111)", "note": "Its cell has 28 Å², with an electrode strained by up to 6%. The film is reconstructed at both faces, which can move a barrier by several tenths of an eV. ", "r²SCAN+rVV10": 1.03}]}, {"quantity": "the downward polarisation in the film's middle, as a share of the bulk's at the same strain, after relaxing from the downward state", "methods_and_checks": ["Each is a shorted, periodic stack at 0 K, relaxed in r²SCAN+rVV10 in VASP from one domain, with interfaces that the learned potential PET-MAD proposed. The other methods are single points on that structure. The electrodes are strained onto the film, by amounts and in cells that can differ between members. An alloy is one ordered arrangement. A stack with an electrode of pure Fe, Co or Ni has collinear spin, and any other has no spin, even if it's magnetic. The barriers' changes on switching also miss our mark. Eight are a mean of 0.7 eV (130%) from measured ones, which is worse than guessing no change. SrRuO₃'s screening length on BaTiO₃ is 2.1 and 3.4 times two measured ones. An electrode twice as thick moved two stacks' changes by 0.05 eV (14 and 10%). Faces of nearly the same energy can have very different barriers, and the search can miss a lower one. Between HfO₂, Hf₀.₅Zr₀.₅O₂ and ZrO₂ on one electrode, beyond the usual shift between those films, 30% of the barriers differed by over 0.25 eV (14% of their mean), and the worst by 2.5 eV, which can reverse the change on switching. So such a difference may come from the face that was found, and not from the film or electrode."], "members": [{"member": "Mo(110)", "note": "Its cell has 83 Å², with an electrode strained by up to 4%. The film is reconstructed at the face that the polarisation points away from, which can move a barrier by several tenths of an eV. ", "r²SCAN+rVV10": 1.1}, {"member": "Pt(111)", "note": "Its cell has 28 Å², with an electrode strained by up to 2%. It has doubts on a band edge that may pin a lower method.", "r²SCAN+rVV10": 0.98}, {"member": "Ti-ended TiN(111)", "note": "Its cell has 28 Å², with an electrode strained by up to 6%. The film is reconstructed at both faces, which can move a barrier by several tenths of an eV. ", "r²SCAN+rVV10": 1.12}]}, {"quantity": "the top electrode's electron barrier with the polarisation pointing away from it, less that with it pointing towards it, in eV", "methods_and_checks": ["Each is a shorted, periodic stack at 0 K, relaxed in r²SCAN+rVV10 in VASP from one domain, with interfaces that the learned potential PET-MAD proposed. The other methods are single points on that structure. The electrodes are strained onto the film, by amounts and in cells that can differ between members. An alloy is one ordered arrangement. A stack with an electrode of pure Fe, Co or Ni has collinear spin, and any other has no spin, even if it's magnetic. A barrier is the distance from the Fermi level to the film's band edge, extrapolated to its outermost cations along the straight line of the electrostatic potential at its middle's atoms, whose slope is the field. In a polar (001) fluorite that line is fitted with a tail from each face, which falls to 31% a plane, so its field is the one that the middle would have without the faces' distortions. A cubic electrode on a perovskite starts from one registry in both polarities, and otherwise each polarity has its own lowest interfaces. A change in their bonding can outweigh the imperfect screening, and reverse the sign. The barriers' changes on switching also miss our mark. Eight are a mean of 0.7 eV (130%) from measured ones, which is worse than guessing no change. SrRuO₃'s screening length on BaTiO₃ is 2.1 and 3.4 times two measured ones. An electrode twice as thick moved two stacks' changes by 0.05 eV (14 and 10%). Faces of nearly the same energy can have very different barriers, and the search can miss a lower one. Between HfO₂, Hf₀.₅Zr₀.₅O₂ and ZrO₂ on one electrode, beyond the usual shift between those films, 30% of the barriers differed by over 0.25 eV (14% of their mean), and the worst by 2.5 eV, which can reverse the change on switching. So such a difference may come from the face that was found, and not from the film or electrode."], "members": [{"member": "Mo(110)", "note": "Its cell has 83 Å², with an electrode strained by up to 4%. The film is reconstructed at the face that the polarisation points away from, which can move a barrier by several tenths of an eV. ", "r²SCAN+rVV10": -2.76, "PBEsol": -2.38, "LDA": -2.31, "RPBE": -2.46, "TASK": -3.1}, {"member": "Pt(111)", "note": "Its cell has 28 Å², with an electrode strained by up to 2%. It has doubts on a band edge that may pin a lower method."}, {"member": "Ti-ended TiN(111)", "note": "Its cell has 28 Å², with an electrode strained by up to 6%. The film is reconstructed at both faces, which can move a barrier by several tenths of an eV. ", "r²SCAN+rVV10": -2.1, "PBEsol": -1.76, "LDA": -1.7, "RPBE": -1.85, "TASK": -2.43}]}, {"quantity": "the top electrode's effective screening length, in Å", "methods_and_checks": ["Each is a shorted, periodic stack at 0 K, relaxed in r²SCAN+rVV10 in VASP from one domain, with interfaces that the learned potential PET-MAD proposed. The other methods are single points on that structure. The electrodes are strained onto the film, by amounts and in cells that can differ between members. An alloy is one ordered arrangement. A stack with an electrode of pure Fe, Co or Ni has collinear spin, and any other has no spin, even if it's magnetic. A barrier is the distance from the Fermi level to the film's band edge, extrapolated to its outermost cations along the straight line of the electrostatic potential at its middle's atoms, whose slope is the field. In a polar (001) fluorite that line is fitted with a tail from each face, which falls to 31% a plane, so its field is the one that the middle would have without the faces' distortions. The effective screening length is ε₀ times the barrier's change on switching, over the displacement field's. A cubic electrode on a perovskite starts from one registry in both polarities, and otherwise each polarity has its own lowest interfaces. A change in their bonding can outweigh the imperfect screening, and reverse the sign. The barriers' changes on switching also miss our mark. Eight are a mean of 0.7 eV (130%) from measured ones, which is worse than guessing no change. SrRuO₃'s screening length on BaTiO₃ is 2.1 and 3.4 times two measured ones. An electrode twice as thick moved two stacks' changes by 0.05 eV (14 and 10%). Faces of nearly the same energy can have very different barriers, and the search can miss a lower one. Between HfO₂, Hf₀.₅Zr₀.₅O₂ and ZrO₂ on one electrode, beyond the usual shift between those films, 30% of the barriers differed by over 0.25 eV (14% of their mean), and the worst by 2.5 eV, which can reverse the change on switching. So such a difference may come from the face that was found, and not from the film or electrode."], "members": [{"member": "Mo(110)", "note": "Its cell has 83 Å², with an electrode strained by up to 4%. The film is reconstructed at the face that the polarisation points away from, which can move a barrier by several tenths of an eV. ", "r²SCAN+rVV10": -0.103}, {"member": "Pt(111)", "note": "Its cell has 28 Å², with an electrode strained by up to 2%. It has doubts on a band edge that may pin a lower method."}, {"member": "Ti-ended TiN(111)", "note": "Its cell has 28 Å², with an electrode strained by up to 6%. The film is reconstructed at both faces, which can move a barrier by several tenths of an eV. ", "r²SCAN+rVV10": -0.078}]}, {"quantity": "the built-in voltage, as the top's electron barrier less the bottom's at no displacement field, in V", "methods_and_checks": ["Each is a shorted, periodic stack at 0 K, relaxed in r²SCAN+rVV10 in VASP from one domain, with interfaces that the learned potential PET-MAD proposed. The other methods are single points on that structure. The electrodes are strained onto the film, by amounts and in cells that can differ between members. An alloy is one ordered arrangement. A stack with an electrode of pure Fe, Co or Ni has collinear spin, and any other has no spin, even if it's magnetic. A barrier is the distance from the Fermi level to the film's band edge, extrapolated to its outermost cations along the straight line of the electrostatic potential at its middle's atoms, whose slope is the field. In a polar (001) fluorite that line is fitted with a tail from each face, which falls to 31% a plane, so its field is the one that the middle would have without the faces' distortions. The four built-in voltages that we checked against measurements were a mean of 1.3 V (about 190%) off, and two had the wrong sign. Faces of nearly the same energy can have very different barriers, and the search can miss a lower one. Between HfO₂, Hf₀.₅Zr₀.₅O₂ and ZrO₂ on one electrode, beyond the usual shift between those films, 30% of the barriers differed by over 0.25 eV (14% of their mean), and the worst by 2.5 eV, which can reverse the change on switching. So such a difference may come from the face that was found, and not from the film or electrode."], "members": [{"member": "Mo(110)", "note": "Its cell has 83 Å², with an electrode strained by up to 4%. The film is reconstructed at the face that the polarisation points away from, which can move a barrier by several tenths of an eV. "}, {"member": "Pt(111)", "note": "Its cell has 28 Å², with an electrode strained by up to 2%. It has doubts on a band edge that may pin a lower method.", "r²SCAN+rVV10": 0.62, "PBEsol": 0.57, "LDA": 0.57, "RPBE": 0.58}, {"member": "Ti-ended TiN(111)", "note": "Its cell has 28 Å², with an electrode strained by up to 6%. The film is reconstructed at both faces, which can move a barrier by several tenths of an eV. "}]}, {"quantity": "the energy polarised upwards less downwards, in J/m²", "methods_and_checks": ["Each is a shorted, periodic stack at 0 K, relaxed in r²SCAN+rVV10 in VASP from one domain, with interfaces that the learned potential PET-MAD proposed. The other methods are single points on that structure. The electrodes are strained onto the film, by amounts and in cells that can differ between members. An alloy is one ordered arrangement. A stack with an electrode of pure Fe, Co or Ni has collinear spin, and any other has no spin, even if it's magnetic. These energies have no measured values to be checked against. Faces of nearly the same energy can have very different barriers, and the search can miss a lower one. Between HfO₂, Hf₀.₅Zr₀.₅O₂ and ZrO₂ on one electrode, beyond the usual shift between those films, 30% of the barriers differed by over 0.25 eV (14% of their mean), and the worst by 2.5 eV, which can reverse the change on switching. So such a difference may come from the face that was found, and not from the film or electrode."], "members": [{"member": "Mo(110)", "note": "Its cell has 83 Å², with an electrode strained by up to 4%. The film is reconstructed at the face that the polarisation points away from, which can move a barrier by several tenths of an eV. ", "r²SCAN+rVV10": 0.03, "RPBE": 0.03}, {"member": "Pt(111)", "note": "Its cell has 28 Å², with an electrode strained by up to 2%. It has doubts on a band edge that may pin a lower method.", "PBEsol": -0.59, "LDA": -0.55, "RPBE": -0.81}, {"member": "Ti-ended TiN(111)", "note": "Its cell has 28 Å², with an electrode strained by up to 6%. The film is reconstructed at both faces, which can move a barrier by several tenths of an eV. ", "r²SCAN+rVV10": 0.46, "PBEsol": 0.49, "LDA": 0.43, "RPBE": 0.51}]}]}